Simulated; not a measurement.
{"material": "amorphous In₄₆Zn₃₃Sn₂₁ oxide", "family": "amorphous oxide semiconductors", "design": {"base": "In", "second": "Sn", "second_percent": 21, "third": "Zn", "third_percent": 33, "fourth": null, "fourth_percent": 0}, "nominal_atomic_percent": {"In": 18.85, "O": 59.02, "Sn": 8.61, "Zn": 13.52}, "method": "One cell of this glass, which learned potentials quenched from the melt and DFT then relaxed. One cell's values scatter about the glass's. Springs kept the hot anions from pairing. So fast a quench leaves more disorder than a real glass has, and the composition may really crystallise or unmix. VASP then calculated the cells in r²SCAN+rVV10 at one k-point, without spin. A cell counts as relaxed if no force is over 0.15 eV/Å. A learned potential proposes how the ions follow a strain or a field, and directions in which it slides are pinned. That can leave one cell's modulus a fifth too high. The moduli are Voigt's averages, an upper bound. Neighbours are counted within 1.32 times the cation's usual distance to its three nearest anions, and their means are over the cations. The mean bond length averages each kind of bond's median. The formation energy is from the elements' crystals and molecules, whose runs had their own cutoff and k-meshes, with no correction. The electrons' responses are plain r²SCAN's. The spectrum is of independent electrons on a finer mesh, with the empty bands raised by HSE06's shift. Tauc's line is fitted where α is 30,000 to 200,000 per cm, and no gap is given where it ends well below the cells' lowest transitions. The index is at 633 nm, from ε∞ in a finite field, with that spectrum's dispersion.", "check_against_measurements": {"summary": "Against measurements on dense films and bulk glasses of oxides and oxynitrides, this method's mean error, and its root-mean-square error in a change, were: density 1% low and 5% (45 cases); Young's modulus 18% low and 21% (29 cases); index 1% high and 3% (34 cases); dielectric constant κ 3% low and 37% (76 cases); Tauc gap 13% low and 23% (31 cases, and 1 with no value). Over amorphous materials of all sorts, they were 1% high and 2% for 50 bond lengths, and 1% high and 13% for 53 coordination numbers. No formation energy or thermal conductivity was compared.", "properties": {"density": {"bar": "met", "least_change_taken_as_resolved": "12%"}, "Young's modulus": {"bar": "missed, with an error in a change of 21% (23% among films), against a bar of 11% and 64% for predicting no change", "least_change_taken_as_resolved": "26%"}, "refractive index": {"bar": "missed, with an error in a change of 4.1% among films, against a bar of 3.5% and 19% for predicting no change", "least_change_taken_as_resolved": "7%"}, "dielectric constant κ": {"bar": "missed, with an error in a change of 37% (45% among films), against a bar of 15% and 90% for predicting no change", "least_change_taken_as_resolved": "57%"}, "mean bond length": {"bar": "missed, with an error in a change of 2.7% among films, against a bar of 2% and 22% for predicting no change", "least_change_taken_as_resolved": "4%"}, "mean coordination number": {"bar": "missed, with an error in a change of 13% (15% among films), against a bar of 10% and 69% for predicting no change", "least_change_taken_as_resolved": "17%"}}}, "atoms_in_the_cell": {"In": 18, "O": 58, "Sn": 9, "Zn": 13}, "density_g_per_cm3": 6.418, "youngs_modulus_gpa": 104.422, "mean_coordination": 5.175, "mean_bond_length_angstrom": 2.092, "formation_energy_ev_per_atom": -1.719, "bulk_modulus_gpa": 107.513, "shear_modulus_gpa": 39.018, "failures": [], "structure_from_the_learned_potential": {"cubic_cell_side_angstrom": 10.838, "positions_angstrom": {"In": [[10.621, 5.396, 10.088], [6.263, 3.757, 8.19], [4.078, 9.637, 5.833], [6.545, 9.852, 8.045], [3.854, 0.949, 8.794], [0.501, 3.247, 4.206], [7.115, 6.461, 10.019], [1.241, 5.217, 7.223], [5.766, 1.554, 5.489], [7.16, 10.189, 0.155], [4.664, 8.444, 10.594], [8.035, 1.475, 2.945], [4.009, 6.534, 7.785], [1.423, 5.429, 1.909], [8.471, 4.947, 2.115], [2.941, 6.473, 4.612], [3.287, 2.306, 2.826], [10.04, 8.451, 1.478]], "O": [[4.788, 6.02, 5.587], [10.168, 4.415, 0.993], [5.181, 10.727, 4.475], [4.342, 3.493, 1.143], [10.057, 1.919, 2.785], [3.318, 5.53, 2.827], [3.188, 7.927, 9.126], [2.342, 1.93, 7.365], [5.01, 10.408, 9.877], [6.451, 0.942, 1.354], [0.678, 6.723, 8.631], [10.128, 5.854, 6.445], [3.342, 8.574, 4.131], [10.54, 0.896, 7.714], [9.198, 9.922, 0.412], [0.651, 9.698, 2.471], [8.129, 2.851, 7.6], [6.415, 5.753, 2.898], [7.384, 3.231, 1.989], [0.361, 6.997, 0.695], [6.901, 8.182, 4.679], [1.064, 6.793, 3.558], [0.165, 3.965, 8.559], [7.881, 8.071, 7.216], [5.038, 2.625, 9.522], [5.208, 8.317, 7.038], [5.084, 0.357, 7.171], [2.384, 10.041, 6.935], [7.399, 5.252, 5.535], [10.28, 1.755, 10.263], [5.227, 6.36, 0.047], [2.003, 5.163, 10.743], [8.928, 6.184, 9.112], [1.983, 4.411, 5.372], [7.35, 3.781, 10.124], [5.216, 3.288, 6.502], [2.293, 7.032, 6.546], [1.502, 3.297, 2.304], [2.995, 8.224, 1.013], [1.719, 1.405, 4.362], [9.093, 7.834, 3.308], [6.077, 5.869, 8.126], [10.063, 8.301, 5.74], [9.809, 4.893, 3.748], [3.161, 4.646, 8.176], [2.371, 1.933, 10.058], [7.709, 2.103, 4.914], [7.97, 10.25, 3.222], [10.059, 0.112, 5.121], [3.509, 0.279, 2.13], [10.246, 2.987, 5.907], [8.135, 6.856, 1.121], [6.733, 8.517, 9.744], [7.77, 10.659, 6.445], [4.926, 2.84, 3.935], [5.952, 8.959, 1.653], [7.834, 0.415, 9.264], [10.623, 9.109, 8.54]], "Sn": [[6.064, 2.757, 0.501], [0.851, 2.146, 8.791], [6.531, 6.895, 6.271], [2.587, 9.39, 2.509], [9.056, 1.429, 6.357], [8.566, 9.482, 4.981], [10.236, 6.67, 4.569], [9.734, 7.507, 7.776], [7.046, 7.658, 2.721]], "Zn": [[5.388, 10.608, 2.624], [10.807, 2.556, 1.116], [1.988, 7.156, 10.413], [9.749, 10.556, 9.424], [0.22, 0.407, 3.476], [5.731, 4.511, 4.586], [3.308, 3.442, 6.514], [8.577, 2.316, 9.457], [8.865, 4.297, 6.241], [4.773, 5.465, 1.667], [3.24, 3.793, 10.126], [1.328, 0.599, 6.163], [1.642, 8.55, 7.865]]}}, "structure_relaxed_by_dft": {"cubic_cell_side_angstrom": 10.833, "positions_angstrom": {"In": [[10.616, 5.395, 10.084], [6.244, 3.753, 8.187], [4.075, 9.638, 5.835], [6.536, 9.853, 8.047], [3.833, 0.931, 8.773], [0.493, 3.245, 4.206], [7.113, 6.449, 10.013], [1.247, 5.218, 7.222], [5.766, 1.554, 5.481], [7.168, 10.176, 0.16], [4.664, 8.441, 10.588], [8.029, 1.477, 2.938], [4.012, 6.528, 7.781], [1.42, 5.423, 1.91], [8.464, 4.939, 2.115], [2.942, 6.469, 4.612], [3.279, 2.303, 2.829], [10.03, 8.435, 1.48]], "O": [[4.792, 6.021, 5.58], [10.146, 4.406, 0.984], [5.184, 10.717, 4.469], [4.328, 3.479, 1.152], [10.047, 1.92, 2.779], [3.314, 5.536, 2.821], [3.198, 7.924, 9.119], [2.338, 1.944, 7.355], [4.996, 10.403, 9.864], [6.447, 0.933, 1.346], [0.682, 6.721, 8.631], [10.132, 5.853, 6.446], [3.326, 8.572, 4.144], [10.542, 0.888, 7.702], [9.201, 9.91, 0.408], [0.643, 9.68, 2.471], [8.122, 2.853, 7.603], [6.417, 5.744, 2.895], [7.369, 3.227, 1.983], [0.366, 6.986, 0.701], [6.9, 8.18, 4.678], [1.066, 6.798, 3.562], [0.155, 3.969, 8.55], [7.882, 8.065, 7.223], [5.016, 2.616, 9.514], [5.208, 8.32, 7.039], [5.081, 0.365, 7.16], [2.398, 10.066, 6.962], [7.42, 5.272, 5.524], [10.274, 1.755, 10.256], [5.223, 6.352, 0.04], [1.998, 5.147, 10.734], [8.926, 6.188, 9.108], [1.979, 4.415, 5.361], [7.327, 3.801, 10.124], [5.224, 3.295, 6.486], [2.297, 7.036, 6.545], [1.499, 3.298, 2.301], [2.995, 8.223, 1.012], [1.719, 1.407, 4.359], [9.089, 7.817, 3.315], [6.077, 5.867, 8.119], [10.052, 8.299, 5.742], [9.818, 4.89, 3.736], [3.161, 4.638, 8.162], [2.357, 1.9, 10.05], [7.709, 2.098, 4.91], [7.98, 10.241, 3.21], [10.061, 0.112, 5.118], [3.493, 0.278, 2.135], [10.245, 2.984, 5.913], [8.136, 6.859, 1.116], [6.731, 8.509, 9.74], [7.763, 10.652, 6.442], [4.92, 2.831, 3.934], [5.944, 8.949, 1.653], [7.826, 0.428, 9.266], [10.618, 9.113, 8.534]], "Sn": [[6.045, 2.744, 0.5], [0.847, 2.152, 8.776], [6.531, 6.897, 6.269], [2.579, 9.379, 2.512], [9.051, 1.428, 6.359], [8.564, 9.479, 4.979], [10.236, 6.664, 4.571], [9.735, 7.506, 7.772], [7.043, 7.651, 2.72]], "Zn": [[5.38, 10.598, 2.618], [10.81, 2.557, 1.113], [1.995, 7.145, 10.404], [9.749, 10.563, 9.423], [0.221, 0.404, 3.462], [5.741, 4.505, 4.578], [3.316, 3.437, 6.487], [8.571, 2.337, 9.468], [8.863, 4.299, 6.276], [4.769, 5.456, 1.661], [3.236, 3.777, 10.121], [1.31, 0.6, 6.16], [1.649, 8.558, 7.869]]}}, "run_times": ["melt and quench on the learned potential PET-MAD-S 1.6 (with VASP's single points, to correct its pressure), 6 runs (97 to 102 atoms): 2,168 to 6,129 s each on 16 vCPUs (AMD EPYC, Intel Xeon).", "r²SCAN+rVV10 relaxation in VASP, 6 runs (97 to 102 atoms): 505 to 10,417 s each on 16 vCPUs (AMD EPYC, Intel Xeon).", "r²SCAN response to a field in VASP, 4 runs (98 to 102 atoms): 1,647 to 2,986 s each on 16 vCPUs (AMD EPYC, Intel Xeon).", "r²SCAN+rVV10 force constants in VASP, 4 runs (98 to 102 atoms): 1,582 to 4,068 s each on 16 vCPUs (AMD EPYC, Intel Xeon).", "r²SCAN+rVV10 elastic constants in VASP, 6 runs (97 to 102 atoms): 2,305 to 7,299 s each on 16 vCPUs (AMD EPYC, Intel Xeon).", "HSE06 levels in VASP, 4 runs (98 to 102 atoms): 200 to 486 s each on 16 vCPUs (AMD EPYC, Intel Xeon).", "r²SCAN optical spectrum in VASP, 4 runs (98 to 102 atoms): 1,854 to 3,253 s each on 16 vCPUs (AMD EPYC)."]}